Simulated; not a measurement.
{"formula": "MoFe5", "space_group": "F-43m", "property": "optical response and colour of a metal", "method": {"name": "r²SCAN", "program": "dft", "known_error": "In our tests on 21 metals, its reflectance near 633 nm missed the measured one by 4 percentage points in the median, but by 19 to 28 in copper, TiN and AuAl₂, and in an earlier test by 38 in VN."}, "notes": ["The spectrum is that of independent particles, without local fields or spin–orbit coupling. The free electrons' damping isn't calculated, but taken as 0.1 eV. The transitions between bands are smeared by 0.1 eV, and their lifetimes, which would smooth peaks and dips, are left out.", "A reflectance is a flat surface's at normal incidence, and the colour is that of its mirror reflection in daylight. They and ε are means over polarisations. The film is free-standing and has that mean ε, and the sunlight is AM1.5G. The sphere is far smaller than the wavelength, and a value for a range is a mean over photon energy. The dip is the lowest clear local minimum from 390 to 750 nm, and its place is only rough.", "These are the figures of the magnetic order that is given, and can change much with that order. The plasma energy and colour can be far off if the moments are false.", "The lowest plasmon is taken as the first energy at which ε₁ rises through zero with an ε₂ under 2, or under 5 if that zero is sharp. The strongest peak of energy loss can lie far higher. Over 8 eV ε₁ often grazes zero, so the plasmon can be many eV wide, and another zero could have counted. Its energy hasn't been tested against measurement.", "The remaining notes are on the crystal's structure and ground state.", "r²SCAN puts the magnetic metals Cr, Fe and Co too low in energy beside many of their compounds, so one that has been made can seem unstable, most of all where that element is among its competing phases.", "r²SCAN can give a metal moments that are too large, or that the real one lacks, and can choose the wrong order."], "structure": {"cell": {"a": 6.693}, "sites": [["Mo", "4a", 0, 0, 0], ["Fe", "4c", 0.25, 0.25, 0.25], ["Fe", "16e", 0.6249, 0.6249, 0.6249]], "relaxed_in": "r²SCAN", "starting_structure": "a calculated one from the Alexandria database"}, "values": {"unscreened_plasma_energy_of_free_electrons_eV": 3.3, "lowest_plasmon_eV": 9.76, "interband_onset_eV": null, "reflectance_percent": {"450 nm": 53, "550 nm": 59, "633 nm": 62, "650 nm": 62}, "permittivity_at_633_nm": {"ε1": -1.5, "ε2": 32}, "dip_in_reflectance": {"wavelength_nm": 460, "reflectance_percent": 53}, "interband_ε2": {"0.5 eV": 76, "0.75 eV": 61, "1 eV": 38, "1.25 eV": 28, "1.5 eV": 37, "2 eV": 30, "3 eV": 22, "5 eV": 8.9}, "plasmonic_quality_−ε1/ε2_at_633_nm": 0.05, "colour_CIELAB": {"L*": 81, "a*": 1, "b*": 4, "C*": 4}, "sunlight_absorbed_by_an_opaque_piece_percent": 39, "daylight_through_a_10_nm_film_percent": 17, "absorption_of_a_small_sphere_in_water_um2_per_um3": {"400 to 700 nm": 11, "700 to 1350 nm": 3.8}, "mean_interband_ε2_from_800_to_2500_nm": 45}, "ground_state": {"method": "r²SCAN", "program": "dft", "energy_above_hull_meV_per_atom": 173, "magnetic_order": "ferrimagnetic"}, "notes_on_the_results": {"notes": ["The mean ε₁ first rises through zero at 0.71 eV, but with an ε₂ of 65 that is too damped to count as a plasmon. The lowest zero that is sharp, or has little loss, is the plasmon at 9.76 eV.", "Up to 8 eV, the mean ε₂ of the transitions between bands has a local peak of 37 at 1.6 eV. It is already over 1 at 0.3 eV, the lowest energy that is looked at, so no onset is given. A clear window, in which it stays under 1 just above the plasmon, is looked for only where the plasmon lies under 5 eV.", "The absorption of a small sphere of it in water has no strong, clear peak between 0.5 and 5 eV, but rises to 51 μm² per μm³ by 5 eV. The sphere's plasmon needs ε₁ near −3.5 and a small ε₂."]}, "run_times": {"this_property": ["r²SCAN single point with independent-particle optics (6 atoms, 11×11×11 k-mesh, 110 bands, k·p interpolation between the k-points, spin-polarised): 2.6 min on 4 vCPUs (Intel Xeon)."]}}